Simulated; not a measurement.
{"formula": "La2Au", "space_group": "I4/mcm", "property": "electric field gradients and quadrupole couplings", "method": {"name": "r²SCAN", "program": "dft", "known_error": "These runs use the DFT code's usual PAW data, as the ground state did."}, "notes": ["The gradients are for atoms at rest. Vzz is the tensor's principal value of largest size. A coupling is the size of eQVzz/h, for the isotope's tabulated quadrupole moment Q (Stone, IAEA, INDC(NDS)-0833, 2021).", "Spin–orbit coupling is left out, which can move the gradients at and beside Au. In our tests it moved some heavy elements' by next to nothing, and Bi's in Bi₂Se₃ by over half.", "The gradients are those of the magnetic state, whose order, uneven filling of the orbitals or slight distortion can give a site a gradient or an asymmetry that the structure's symmetry forbids. Where it makes a site's atoms differ, the largest is given. An NQR line leaves out the hyperfine field of that order, which would split it."], "caution": "Some of these results are doubtful; see the notes after them.", "values": {"sites": {"La": {"Vzz_1e21_V_per_m2": 12.4, "asymmetry": 0.21, "isotope": "139La", "quadrupole_coupling_size_MHz": 62.0, "highest_NQR_line_MHz": 13.2}, "Au": {"Vzz_1e21_V_per_m2": 7.45, "asymmetry": 0.0, "Vzz_axis": "along c (towards a neighbouring Au)", "isotope": "197Au", "quadrupole_coupling_size_MHz": 98.6, "highest_NQR_line_MHz": 49.3}}}, "structure": {"cell": {"a": 7.377, "c": 6.938}, "sites": [["La", "8h", 0.1763, 0.6763, 0], ["Au", "4a", 0, 0, 0.25]], "relaxed_in": "r²SCAN", "starting_structure": "a calculated one from the Alexandria database"}, "ground_state": {"method": "r²SCAN", "program": "dft", "energy_above_hull_meV_per_atom": null, "magnetic_order": "antiferromagnetic"}, "notes_on_the_results": {"notes": ["By Löwdin's projections in the DFT code, Au's d orbitals hold 9.57 electrons, and dxy + dx²−y² − (dxz + dyz)/2 − dz² is −0.01, with z along the axis of Vzz. These counts move charge from anions to cations, so they compare only between sites with like neighbours, and to about 0.03 electron. A positive imbalance makes Vzz more positive, but uneven p orbitals, which aren't counted, often outweigh it.", "The gradient at Au is less sure than the known error says. Those of linear gold(I) were 11 to 38% too small, and those of square-planar gold(III) up to 1.9 mm/s off, most of all where the measured one is near zero.", "At La, a coarser mesh of k-points may change the gradient by up to a quarter, or by 0.04 × 10²¹ V/m² where it is small.", "The remaining notes are on the crystal's structure and ground state.", "DFT often gives a metal weak moments that the real one lacks, so this one's may not be real.", "We don't give the energy above the hull, which is in doubt."]}, "run_times": {"this_property": ["r²SCAN single point with electric field gradients (12 atoms, 490 k-points, spin-polarised): 13 min on 4 vCPUs (Intel Xeon).", "r²SCAN single point with electric field gradients on a coarser k-mesh as a check (12 atoms, 250 k-points, spin-polarised): 4.2 min on 4 vCPUs (Intel Xeon).", "r²SCAN single point, 2 runs (12 atoms, 256 k-points, spin-polarised): 56 to 65 s each on 16 vCPUs (Intel Xeon).", "Together these used 1.7 vCPU-hours."]}}